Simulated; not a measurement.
{"series": "Selective deposition: Ru(acac)₂(CO)₂ [bis(acetylacetonato)dicarbonylruthenium], with no inhibitor, on two surfaces. The first is bare Ru(0001), and the second is each member in turn", "what_changes": "the second surface", "about": "These values are gathered from the members' own records, and the series may have further members that aren't given here. A pair of members is compared in the methods that have both. The methods disagree on it if two put it in opposite orders, each by more than any stated margin, and it's otherwise too close to tell if one is within that margin. Signs are counted likewise. A percentage is null where the mean size is within the margin. Agreement between methods doesn't show that they're right.", "quantities": [{"quantity": "log₁₀ of the precursor's uptake on the first surface over that on the second, at 250 °C", "methods_and_checks": ["Plane-wave PAW DFT, on periodic slabs. Learned potentials quenched any glass and proposed the poses and paths, and r²SCAN+rVV10 refined the lowest, so it gives the structures, bond lengths and charges. The other functionals' energies are single points on those structures, with hybrids only where the slab has a gap. A lower pose or path may exist, and only a few sorts of first reaction were searched. Rates are by transition-state theory, with the precursor at 10 Pa, and some vibrations only estimated. They can't exceed the collisions, so methods that reach that limit agree whatever their barriers. The precursor's uptake is how often an empty site gains it for at least a second. Where the bound molecule stays that long, every collision is assumed to count, less any that a calculated saddle before that state turns back. Otherwise it's the collisions times the chance of its likeliest reaction that leaves its central atom there. It has a range where a product can fall back or carry that atom off, or where the whole molecule, if it ignored its neighbours, would fill most sites but leaves within a second, as the further step that uses that state up takes a second or no time. Where r²SCAN+rVV10 has a by-product leave within that second, its calculated exit is the further step, and gives no range. A method that gives a member such a range has no value for it, so the tallies leave it out, and can overstate the agreement. An H that splits off on a metal is assumed not to return. rev-vdW-DF2 and optB88-vdW are close kin, so their agreement shows little. A star marks what is bound to the surface, and ·H a molecule or ligand that has taken up a hydrogen. This method's transition states missed our check against measurements: r²SCAN+rVV10 put 18 of 19, mostly of small molecules on silicon and metals, lower against the gas than experiments do, and was off by 0.38 eV on average (76% of their mean size, or 3.7 decades in a rate at 250 °C), and rev-vdW-DF2 by 0.30 eV (59%). A second check judged r²SCAN+rVV10's mean errors by pass marks that we fixed beforehand. Its measurements are mostly of small molecules, and its desorptions mostly of weakly bound ones, near 200 K. The 55 free-energy barriers to desorption from metals were 22% off, mostly too high, which passes, but is no better than guessing one value for all (rev-vdW-DF2 was 30% off, mostly too low, and misses). Without Au and Ag r²SCAN+rVV10's error is 32%, which would miss. The 31 on bare oxides and graphite were 18% off, which passes (rev-vdW-DF2 was 29% off, and misses). The 20 prefactors of desorption were 1.5 decades off, mostly too high, which only just passes, but is no better than guessing one value for all. The 16 free-energy barriers to a first reaction on metals were 26% off, mostly too low, which misses (rev-vdW-DF2 was 26% off, mostly too low, and misses). The 14 free-energy barriers to a layer's decomposition on metals were 51% off, mostly too high, which misses, and is no better than guessing one value for all (rev-vdW-DF2 was 50% off, and misses). The worst was four times too high, in a perfect layer that left its fragments no free site, and 3 more layers gave no value. The 10 chances that a precursor reacts at a collision were 4.2 decades off, too high in 8, which misses, and is no better than guessing one value for all (rev-vdW-DF2 was 4.0 decades off, too high in 8, and misses). About half of those references are our estimates from the dose that saturates a face, whereas the calculation is for its best site. The 12 chances that H₂ or CH₄ reacts at a collision with a metal were 1.6 decades off, too high in 12, which passes (rev-vdW-DF2 was 1.0 decades off, too high in 10, and passes). The 43 full layers' densities were 27% off, which misses. On metals the outcome was right for 42 of 43 molecules that react on heating, and 18 of 27 that leave whole, which misses. Another 5 of its slowest cases hadn't ended. No rate was checked for a precursor of Mo, Ru or Hf, on a native oxide, or for any precursor on a layer. Such calculations failed our test of whether they predict a measured selectivity. A kinetic rule, which we fixed beforehand, turned their energies into a call of growth on one surface, on the other, or with no selectivity. It was right for 22 of 50 published cases (44%), where always saying “no selectivity” is right for 25. Of the 25 selective cases it got 6 and had 3 backwards, and it called 9 of the other 25 selective. Where all the functionals agreed it was right for 19 of 38. On 24 further cases it got 11, as does that same guess. This tests the slabs, the energies and that rule together, and says nothing of any one energy's accuracy. The simpler comparisons of rates that are given here weren't tested themselves, and neither they nor the methods' agreement should be read as a forecast of whether or where a film grows. Each surface is one small, ideal patch, which is taken to stay as it is. A rate is that of the most reactive site that was found, however scarce, so a face with few such sites can seem as reactive as one with many. Steps, grain boundaries, dirt, later reactions, the precursor's decomposition in the gas and the growth of nuclei are left out, so a ratio of first steps' rates isn't a film's selectivity."], "members": [{"member": "AlN(0001), with NH₂ on three in four of the top Al atoms and NH₃ on the rest", "note": "By r²SCAN+rVV10, on Ru(0001) the precursor binds by 4.3 eV and stays, and is assumed to be taken up at every collision, which is an upper limit, as any barrier on its way in is left out. On Ru(0001) its bound state already has a bond far longer than in the gas, and so is partly reacted. On AlN the precursor is taken up by reacting (N–H* + Ru(acac)₂(CO)₂ → N–Ru(acac)(CO)₂* + Hacac), at about 10^-7 s⁻¹. On AlN part of that reaction's way has no calculated top, so the rate may be too high. Its calculated uptake is at least tenfold faster on Ru(0001) by all 3 methods. Its binding on Ru(0001) has these doubts. The bound molecule has a bond far longer than in the gas (Ru–O, by 116%), so it's only loosely called whole. Its binding, and the barriers that count from it, are those of a molecule that has already opened or partly come apart. Its binding on AlN has these doubts. The bound molecule comes within 2.8 Å of its periodic image, so its energy includes that contact. D3's coefficients for Ru switch near these structures, by a step of about 0.10 eV for each such atom, so HSE06-D3(BJ)'s values are less sure. Its reaction on AlN has these doubts. On its path the molecule comes near its periodic image, so the values include that contact.", "r²SCAN+rVV10": 11.4, "rev-vdW-DF2": 12.9, "optB88-vdW": 9.9}, {"member": "amorphous Al₂O₃ with 7.2 OH per nm²", "note": "By r²SCAN+rVV10, on Ru(0001) the precursor binds by 4.3 eV and stays, and is assumed to be taken up at every collision, which is an upper limit, as any barrier on its way in is left out. On Ru(0001) its bound state already has a bond far longer than in the gas, and so is partly reacted. On Al₂O₃ the precursor is taken up by reacting (O–H* + Ru(acac)₂(CO)₂ → O–Ru(acac)(CO)₂* + Hacac), at about 10^-7 s⁻¹. Its calculated uptake is at least tenfold faster on Ru(0001) by all 3 methods. Its binding on Ru(0001) has these doubts. The bound molecule has a bond far longer than in the gas (Ru–O, by 116%), so it's only loosely called whole. Its binding, and the barriers that count from it, are those of a molecule that has already opened or partly come apart. Its binding on Al₂O₃ has these doubts. D3's coefficients for Ru switch near these structures, by a step of about 0.11 eV for each such atom, so HSE06-D3(BJ)'s values are less sure.", "r²SCAN+rVV10": 11.0, "rev-vdW-DF2": 11.8, "optB88-vdW": 9.5}, {"member": "amorphous HfO₂ with 6.7 OH per nm²", "note": "By r²SCAN+rVV10, on Ru(0001) the precursor binds by 4.3 eV and stays, and is assumed to be taken up at every collision, which is an upper limit, as any barrier on its way in is left out. On Ru(0001) its bound state already has a bond far longer than in the gas, and so is partly reacted. On HfO₂ the precursor is taken up by reacting (O–H* + Ru(acac)₂(CO)₂ → O–Ru(acac)(CO)₂* + Hacac), at about 10^-3 s⁻¹. On HfO₂ part of that reaction's way has no calculated top, so the rate may be too high. Its calculated uptake is at least tenfold faster on Ru(0001) by all 3 methods. Its binding on Ru(0001) has these doubts. The bound molecule has a bond far longer than in the gas (Ru–O, by 116%), so it's only loosely called whole. Its binding, and the barriers that count from it, are those of a molecule that has already opened or partly come apart. Its binding on HfO₂ has these doubts. D3's coefficients for Ru switch near these structures, by a step of about 0.14 eV for each such atom, so HSE06-D3(BJ)'s values are less sure. Its reaction on HfO₂ has these doubts. Its rate, and any one energy for its whole equation, let the by-product leave as the product takes its settled form, which has more bonds to the face. No barrier to that was searched for, so the rate is an upper limit.", "r²SCAN+rVV10": 7.2, "rev-vdW-DF2": 9.4, "optB88-vdW": 6.1}, {"member": "amorphous SiO₂ with 4.1 OH per nm²", "note": "By r²SCAN+rVV10, on Ru(0001) the precursor binds by 4.3 eV and stays, and is assumed to be taken up at every collision, which is an upper limit, as any barrier on its way in is left out. On Ru(0001) its bound state already has a bond far longer than in the gas, and so is partly reacted. On SiO₂ the precursor is taken up by reacting (O–H* + Ru(acac)₂(CO)₂ → O–Ru(acac)(CO)₂* + Hacac), at very roughly 10^-2 s⁻¹. On SiO₂ the top is approximate, so the rate is rough. On SiO₂ part of that reaction's way has no calculated top, so the rate may be too high. Its calculated uptake is at least tenfold faster on Ru(0001) by all 3 methods. It's over 1 s⁻¹ on both by optB88-vdW. Its binding on Ru(0001) has these doubts. The bound molecule has a bond far longer than in the gas (Ru–O, by 116%), so it's only loosely called whole. Its binding, and the barriers that count from it, are those of a molecule that has already opened or partly come apart. Its binding on SiO₂ has these doubts. D3's coefficients for Ru switch near these structures, by a step of about 0.09 eV for each such atom, so HSE06-D3(BJ)'s values are less sure. Its reaction on SiO₂ has these doubts. Its top is the highest structure on the lowest way through all that DFT's search calculated, and may be no true saddle. Its rate, and any one energy for its whole equation, let the by-product leave as the product takes its settled form, which has more bonds to the face. No barrier to that was searched for, so the rate is an upper limit. On its path the molecule comes near its periodic image, so the values include that contact.", "r²SCAN+rVV10": 6.3, "rev-vdW-DF2": 7.0, "optB88-vdW": 3.4}, {"member": "amorphous Ta₂O₅ with 4.7 OH per nm²", "note": "By r²SCAN+rVV10, on Ru(0001) the precursor binds by 4.3 eV and stays, and is assumed to be taken up at every collision, which is an upper limit, as any barrier on its way in is left out. On Ru(0001) its bound state already has a bond far longer than in the gas, and so is partly reacted. On Ta₂O₅ the precursor is taken up by reacting (O–H* + Ru(acac)₂(CO)₂ → O–Ru(acac)(CO)₂* + Hacac), at about 10^-1 s⁻¹. On Ta₂O₅ that reaction may have an easier way than the one that is given, so the rate may be too low. Its calculated uptake is at least tenfold faster on Ru(0001) by r²SCAN+rVV10 and rev-vdW-DF2, but left undecided between the two by optB88-vdW. It's over 1 s⁻¹ on both by optB88-vdW. Its binding on Ru(0001) has these doubts. The bound molecule has a bond far longer than in the gas (Ru–O, by 116%), so it's only loosely called whole. Its binding, and the barriers that count from it, are those of a molecule that has already opened or partly come apart. Its binding on Ta₂O₅ has these doubts. The bound molecule comes within 3.0 Å of its periodic image, so its energy includes that contact. D3's coefficients for Ru switch near these structures, by a step of about 0.08 eV for each such atom, so HSE06-D3(BJ)'s values are less sure. Its reaction on Ta₂O₅ has these doubts. Its saddle is very loose, or another motion's. On its path the molecule comes near its periodic image, so the values include that contact.", "r²SCAN+rVV10": 5.6, "rev-vdW-DF2": 7.8}, {"member": "amorphous TiO₂ with 4.1 OH per nm²", "note": "By r²SCAN+rVV10, on Ru(0001) the precursor binds by 4.3 eV and stays, and is assumed to be taken up at every collision, which is an upper limit, as any barrier on its way in is left out. On Ru(0001) its bound state already has a bond far longer than in the gas, and so is partly reacted. On TiO₂ the precursor is taken up by reacting (Ru(acac)₂(CO)₂ → Ru(acac)₂(CO)* + CO), at about 10^-6 s⁻¹, or at about 10^3 s⁻¹ if the product of another path (Ru(acac)₂(CO)₂ → Ru(acac)(CO)₂* + acac*), which can fall back, is used up at once. Its calculated uptake is at least tenfold faster on Ru(0001) by r²SCAN+rVV10 and rev-vdW-DF2, but left undecided between the two by optB88-vdW. Its binding on Ru(0001) has these doubts. The bound molecule has a bond far longer than in the gas (Ru–O, by 116%), so it's only loosely called whole. Its binding, and the barriers that count from it, are those of a molecule that has already opened or partly come apart. Its binding on TiO₂ has these doubts. The lowest pose, at -1.58 eV in r²SCAN+rVV10, has one of the molecule's own bonds open. It isn't taken as the bound molecule, as a reaction's path opens such a bond on its way. That can be easy, and a molecule that settles in that pose is held more firmly, and may face higher barriers, than is given. D3's coefficients for Ru switch near these structures, by a step of about 0.13 eV for each such atom, so HSE06-D3(BJ)'s values are less sure."}, {"member": "hydroxylated monoclinic ZrO₂(-111), with 4.5 bridging OH per nm²", "note": "By r²SCAN+rVV10, on Ru(0001) the precursor binds by 4.3 eV and stays, and is assumed to be taken up at every collision, which is an upper limit, as any barrier on its way in is left out. On Ru(0001) its bound state already has a bond far longer than in the gas, and so is partly reacted. On ZrO₂ the precursor is taken up by reacting (Ru(acac)₂(CO)₂ → Ru(acac)(CO)₂* + acac*), at about 10^2 s⁻¹, or at about 10^4 s⁻¹ if the whole molecule, which fills most sites but leaves within a second, is used up at once. On ZrO₂ that uptake is an empty site's, but most sites hold the whole molecule, and so react at about 10^0 s⁻¹. On ZrO₂ part of that reaction's way has no calculated top, so the rate may be too high. Its calculated uptake is left undecided between the two by r²SCAN+rVV10 and optB88-vdW, but at least tenfold faster on Ru(0001) by rev-vdW-DF2. It's over 1 s⁻¹ on both by r²SCAN+rVV10 and optB88-vdW. Its binding on Ru(0001) has these doubts. The bound molecule has a bond far longer than in the gas (Ru–O, by 116%), so it's only loosely called whole. Its binding, and the barriers that count from it, are those of a molecule that has already opened or partly come apart. Its binding on ZrO₂ has these doubts. The bound molecule comes within 2.4 Å of its periodic image, so its energy includes that contact. The face has rearranged under the bound molecule, in that 1 of its Zr–O bonds parted. The binding includes that, and no barrier to it was searched for. The bound molecule has a bond far longer than in the gas (Ru–O, by 90%), so it's only loosely called whole. Its binding, and the barriers that count from it, are those of a molecule that has already opened or partly come apart. D3's coefficients for Ru switch near these structures, by a step of about 0.12 eV for each such atom, so HSE06-D3(BJ)'s values are less sure. Its reaction on ZrO₂ has these doubts. Its saddle is that of one stage of the reaction, and wasn't joined to the reactants and the product, so a higher one may lie on the way. On its path the molecule comes near its periodic image, so the values include that contact. Its reaction energy is that of a lower form of the product, to which no way was calculated.", "rev-vdW-DF2": 6.2}, {"member": "methylated amorphous SiO₂ (a model of SiOCH), with 2.8 Si–CH₃ and 1.4 OH per nm²", "note": "By r²SCAN+rVV10, on Ru(0001) the precursor binds by 4.3 eV and stays, and is assumed to be taken up at every collision, which is an upper limit, as any barrier on its way in is left out. On Ru(0001) its bound state already has a bond far longer than in the gas, and so is partly reacted. On SiOCH the precursor is taken up by reacting (O–H* + Ru(acac)₂(CO)₂ → O–Ru(acac)(CO)₂* + Hacac (one of its paths)), at about 10^-7 s⁻¹. Its calculated uptake is at least tenfold faster on Ru(0001) by all 3 methods. Its binding on Ru(0001) has these doubts. The bound molecule has a bond far longer than in the gas (Ru–O, by 116%), so it's only loosely called whole. Its binding, and the barriers that count from it, are those of a molecule that has already opened or partly come apart. Its binding on SiOCH has these doubts. D3's coefficients for Ru switch near these structures, by a step of about 0.10 eV for each such atom, so HSE06-D3(BJ)'s values are less sure.", "r²SCAN+rVV10": 10.6, "rev-vdW-DF2": 11.4, "optB88-vdW": 7.9}, {"member": "β-Si₃N₄(0001) with 6.0 OH and 6.0 NH per nm²", "note": "By r²SCAN+rVV10, on Ru(0001) the precursor binds by 4.3 eV and stays, and is assumed to be taken up at every collision, which is an upper limit, as any barrier on its way in is left out. On Ru(0001) its bound state already has a bond far longer than in the gas, and so is partly reacted. On hydroxylated Si₃N₄ the precursor is taken up by reacting (O–H* + Ru(acac)₂(CO)₂ → O–Ru(acac)(CO)₂* + Hacac), at about 10^-6 s⁻¹. On hydroxylated Si₃N₄ that reaction may have an easier way than the one that is given, so the rate may be too low. Its calculated uptake is at least tenfold faster on Ru(0001) by all 3 methods. Its binding on Ru(0001) has these doubts. The bound molecule has a bond far longer than in the gas (Ru–O, by 116%), so it's only loosely called whole. Its binding, and the barriers that count from it, are those of a molecule that has already opened or partly come apart. Its binding on hydroxylated Si₃N₄ has these doubts. D3's coefficients for Ru switch near these structures, by a step of about 0.12 eV for each such atom, so HSE06-D3(BJ)'s values are less sure. Its reaction on hydroxylated Si₃N₄ has these doubts. Its saddle is very loose, or another motion's.", "r²SCAN+rVV10": 10.1, "rev-vdW-DF2": 11.3, "optB88-vdW": 7.8}], "agreement": {"margin": 1.0, "all methods": {"on_each_member's_sign": {"agree": 7, "disagree": 0}, "on_each_pair's_order": {"agree": 14, "disagree": 0, "too_close_to_tell": 7}}, "r²SCAN+rVV10 against rev-vdW-DF2": {"on_each_member's_sign": {"agree": 7, "disagree": 0}, "on_each_pair's_order": {"agree": 14, "disagree": 0, "too_close_to_tell": 7}, "mean_difference": -1.34, "mean_absolute_difference_as_percent_of_the_mean_size": 13.1, "mean_absolute_difference_in_changes_between_members_as_percent_of_their_mean_size": 28.9}, "optB88-vdW against rev-vdW-DF2": {"on_each_member's_sign": {"agree": 6, "disagree": 0}, "on_each_pair's_order": {"agree": 11, "disagree": 0, "too_close_to_tell": 4}, "mean_difference": -3.2, "mean_absolute_difference_as_percent_of_the_mean_size": 30.1, "mean_absolute_difference_in_changes_between_members_as_percent_of_their_mean_size": 22.3}}}, {"quantity": "the precursor's binding energy on the first clean surface less that on the second, in eV, which is negative where the first binds it more strongly", "methods_and_checks": ["Plane-wave PAW DFT, on periodic slabs. Learned potentials quenched any glass and proposed the poses and paths, and r²SCAN+rVV10 refined the lowest, so it gives the structures, bond lengths and charges. The other functionals' energies are single points on those structures, with hybrids only where the slab has a gap. A lower pose or path may exist, and only a few sorts of first reaction were searched. This method's transition states missed our check against measurements: r²SCAN+rVV10 put 18 of 19, mostly of small molecules on silicon and metals, lower against the gas than experiments do, and was off by 0.38 eV on average (76% of their mean size, or 3.7 decades in a rate at 250 °C), and rev-vdW-DF2 by 0.30 eV (59%). A second check judged r²SCAN+rVV10's mean errors by pass marks that we fixed beforehand. Its measurements are mostly of small molecules, and its desorptions mostly of weakly bound ones, near 200 K. The 55 free-energy barriers to desorption from metals were 22% off, mostly too high, which passes, but is no better than guessing one value for all (rev-vdW-DF2 was 30% off, mostly too low, and misses). Without Au and Ag r²SCAN+rVV10's error is 32%, which would miss. The 31 on bare oxides and graphite were 18% off, which passes (rev-vdW-DF2 was 29% off, and misses). The 20 prefactors of desorption were 1.5 decades off, mostly too high, which only just passes, but is no better than guessing one value for all. The 16 free-energy barriers to a first reaction on metals were 26% off, mostly too low, which misses (rev-vdW-DF2 was 26% off, mostly too low, and misses). The 14 free-energy barriers to a layer's decomposition on metals were 51% off, mostly too high, which misses, and is no better than guessing one value for all (rev-vdW-DF2 was 50% off, and misses). The worst was four times too high, in a perfect layer that left its fragments no free site, and 3 more layers gave no value. The 10 chances that a precursor reacts at a collision were 4.2 decades off, too high in 8, which misses, and is no better than guessing one value for all (rev-vdW-DF2 was 4.0 decades off, too high in 8, and misses). About half of those references are our estimates from the dose that saturates a face, whereas the calculation is for its best site. The 12 chances that H₂ or CH₄ reacts at a collision with a metal were 1.6 decades off, too high in 12, which passes (rev-vdW-DF2 was 1.0 decades off, too high in 10, and passes). The 43 full layers' densities were 27% off, which misses. On metals the outcome was right for 42 of 43 molecules that react on heating, and 18 of 27 that leave whole, which misses. Another 5 of its slowest cases hadn't ended. No rate was checked for a precursor of Mo, Ru or Hf, on a native oxide, or for any precursor on a layer. These are calculated steps on ideal slabs, and no forecast of whether or where a film grows, even where the methods agree. A rule that we built on such steps called 22 of 50 published cases of selective deposition rightly (44%), where always saying “no selectivity” gets 25."], "members": [{"member": "AlN(0001), with NH₂ on three in four of the top Al atoms and NH₃ on the rest", "note": "Its binding on Ru(0001) has these doubts. The bound molecule has a bond far longer than in the gas (Ru–O, by 116%), so it's only loosely called whole. Its binding, and the barriers that count from it, are those of a molecule that has already opened or partly come apart. Its binding on AlN has these doubts. The bound molecule comes within 2.8 Å of its periodic image, so its energy includes that contact. D3's coefficients for Ru switch near these structures, by a step of about 0.10 eV for each such atom, so HSE06-D3(BJ)'s values are less sure.", "r²SCAN+rVV10": -3.56, "rev-vdW-DF2": -2.87, "optB88-vdW": -2.43}, {"member": "amorphous Al₂O₃ with 7.2 OH per nm²", "note": "Its binding on Ru(0001) has these doubts. The bound molecule has a bond far longer than in the gas (Ru–O, by 116%), so it's only loosely called whole. Its binding, and the barriers that count from it, are those of a molecule that has already opened or partly come apart. Its binding on Al₂O₃ has these doubts. D3's coefficients for Ru switch near these structures, by a step of about 0.11 eV for each such atom, so HSE06-D3(BJ)'s values are less sure.", "r²SCAN+rVV10": -2.83, "rev-vdW-DF2": -2.2, "optB88-vdW": -1.71}, {"member": "amorphous HfO₂ with 6.7 OH per nm²", "note": "Its binding on Ru(0001) has these doubts. The bound molecule has a bond far longer than in the gas (Ru–O, by 116%), so it's only loosely called whole. Its binding, and the barriers that count from it, are those of a molecule that has already opened or partly come apart. Its binding on HfO₂ has these doubts. D3's coefficients for Ru switch near these structures, by a step of about 0.14 eV for each such atom, so HSE06-D3(BJ)'s values are less sure.", "r²SCAN+rVV10": -2.9, "rev-vdW-DF2": -2.4, "optB88-vdW": -1.87}, {"member": "amorphous SiO₂ with 4.1 OH per nm²", "note": "Its binding on Ru(0001) has these doubts. The bound molecule has a bond far longer than in the gas (Ru–O, by 116%), so it's only loosely called whole. Its binding, and the barriers that count from it, are those of a molecule that has already opened or partly come apart. Its binding on SiO₂ has these doubts. D3's coefficients for Ru switch near these structures, by a step of about 0.09 eV for each such atom, so HSE06-D3(BJ)'s values are less sure.", "r²SCAN+rVV10": -2.98, "rev-vdW-DF2": -2.29, "optB88-vdW": -1.82}, {"member": "amorphous Ta₂O₅ with 4.7 OH per nm²", "note": "Its binding on Ru(0001) has these doubts. The bound molecule has a bond far longer than in the gas (Ru–O, by 116%), so it's only loosely called whole. Its binding, and the barriers that count from it, are those of a molecule that has already opened or partly come apart. Its binding on Ta₂O₅ has these doubts. The bound molecule comes within 3.0 Å of its periodic image, so its energy includes that contact. D3's coefficients for Ru switch near these structures, by a step of about 0.08 eV for each such atom, so HSE06-D3(BJ)'s values are less sure.", "r²SCAN+rVV10": -2.59, "rev-vdW-DF2": -2.02, "optB88-vdW": -1.47}, {"member": "amorphous TiO₂ with 4.1 OH per nm²", "note": "Its binding on Ru(0001) has these doubts. The bound molecule has a bond far longer than in the gas (Ru–O, by 116%), so it's only loosely called whole. Its binding, and the barriers that count from it, are those of a molecule that has already opened or partly come apart. Its binding on TiO₂ has these doubts. The lowest pose, at -1.58 eV in r²SCAN+rVV10, has one of the molecule's own bonds open. It isn't taken as the bound molecule, as a reaction's path opens such a bond on its way. That can be easy, and a molecule that settles in that pose is held more firmly, and may face higher barriers, than is given. D3's coefficients for Ru switch near these structures, by a step of about 0.13 eV for each such atom, so HSE06-D3(BJ)'s values are less sure.", "r²SCAN+rVV10": -3.01, "rev-vdW-DF2": -2.47, "optB88-vdW": -1.93}, {"member": "hydroxylated monoclinic ZrO₂(-111), with 4.5 bridging OH per nm²", "note": "Its binding on Ru(0001) has these doubts. The bound molecule has a bond far longer than in the gas (Ru–O, by 116%), so it's only loosely called whole. Its binding, and the barriers that count from it, are those of a molecule that has already opened or partly come apart. Its binding on ZrO₂ has these doubts. The bound molecule comes within 2.4 Å of its periodic image, so its energy includes that contact. The face has rearranged under the bound molecule, in that 1 of its Zr–O bonds parted. The binding includes that, and no barrier to it was searched for. The bound molecule has a bond far longer than in the gas (Ru–O, by 90%), so it's only loosely called whole. Its binding, and the barriers that count from it, are those of a molecule that has already opened or partly come apart. D3's coefficients for Ru switch near these structures, by a step of about 0.12 eV for each such atom, so HSE06-D3(BJ)'s values are less sure.", "r²SCAN+rVV10": -2.2, "rev-vdW-DF2": -1.86, "optB88-vdW": -1.28}, {"member": "methylated amorphous SiO₂ (a model of SiOCH), with 2.8 Si–CH₃ and 1.4 OH per nm²", "note": "Its binding on Ru(0001) has these doubts. The bound molecule has a bond far longer than in the gas (Ru–O, by 116%), so it's only loosely called whole. Its binding, and the barriers that count from it, are those of a molecule that has already opened or partly come apart. Its binding on SiOCH has these doubts. D3's coefficients for Ru switch near these structures, by a step of about 0.10 eV for each such atom, so HSE06-D3(BJ)'s values are less sure.", "r²SCAN+rVV10": -3.24, "rev-vdW-DF2": -2.54, "optB88-vdW": -2.02}, {"member": "β-Si₃N₄(0001) with 6.0 OH and 6.0 NH per nm²", "note": "Its binding on Ru(0001) has these doubts. The bound molecule has a bond far longer than in the gas (Ru–O, by 116%), so it's only loosely called whole. Its binding, and the barriers that count from it, are those of a molecule that has already opened or partly come apart. Its binding on hydroxylated Si₃N₄ has these doubts. D3's coefficients for Ru switch near these structures, by a step of about 0.12 eV for each such atom, so HSE06-D3(BJ)'s values are less sure.", "r²SCAN+rVV10": -3.4, "rev-vdW-DF2": -2.77, "optB88-vdW": -2.3}], "agreement": {"margin": 0.05, "all methods": {"on_each_member's_sign": {"agree": 9, "disagree": 0}, "on_each_pair's_order": {"agree": 34, "disagree": 1, "too_close_to_tell": 1}}, "rev-vdW-DF2 against r²SCAN+rVV10": {"on_each_member's_sign": {"agree": 9, "disagree": 0}, "on_each_pair's_order": {"agree": 34, "disagree": 1, "too_close_to_tell": 1}, "mean_difference": 0.588, "mean_absolute_difference_as_percent_of_the_mean_size": 19.8, "mean_absolute_difference_in_changes_between_members_as_percent_of_their_mean_size": 26.9}, "optB88-vdW against r²SCAN+rVV10": {"on_each_member's_sign": {"agree": 9, "disagree": 0}, "on_each_pair's_order": {"agree": 34, "disagree": 0, "too_close_to_tell": 2}, "mean_difference": 1.1, "mean_absolute_difference_as_percent_of_the_mean_size": 37.0, "mean_absolute_difference_in_changes_between_members_as_percent_of_their_mean_size": 19.4}}}]}